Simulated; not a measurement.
{"material": "amorphous SiO₂/largely crystalline HfO₂ with an oxide layer of Pb", "family": "dipole layers between amorphous silica and largely crystalline hafnia", "design": {"dopant": "Pb", "codopant": null, "share": 50}, "added_cations_1e14_per_cm2": {"Pb": 7.26}, "method": "Learned potentials made this structure. NEP89 quenched the two films, and PET-MAD relaxed them, and then, with every mass set to 25 u, melted the middle of the stack at 5000 K, held it at 3200 K for 4.5 ps, cooled it to 1400 K in 9 ps and then to 100 K, and relaxed it. r²SCAN at 500 eV (PAW, Γ point, dipole correction) then relaxed it for up to 12 steps, towards 0.12 eV/Å. Atoms tagged 0 stayed where the potentials put them, and those tagged 2 moved as one body. The undoped stacks' and crystalline oxides' values were calculated beforehand in the DFT code, with the same PAW files. A threshold shift is the vacuum step of a blank, which is the same stack with a layer of HfO₂, less this stack's.", "check_against_measurements": "This method missed its check: for six elements, differences between mean shifts were 0.32 V off, where 0.25 was allowed and predicting no change gives 0.44. That supports a large change's direction, and not its size. The other quantities are unchecked. No measured shift was compared for Pb.", "limits": "There is no silicon channel, gate metal or fixed charge, and the layer was put at the interface by hand. The potentials have no explicit long-range electrostatics. PET-MAD's energies favour large dipoles more than r²SCAN's do, so it probably exaggerates differences between layers. The slab's free faces can set its gap. The melt's height is fixed by an assumed volume for each oxide, which the added thickness mostly repeats.", "note": "This is one small glass. Its step scatters from glass to glass by 0.6 to 1.2 V, depending on the layer, so only the mean of many is a prediction. A state's shares are as the DFT code divides it among the atoms, and another division would give other shares.", "zero_of_the_shifts": "The blank only adds HfO₂ to HfO₂, which should shift nothing, yet its vacuum step lies 0.26 ± 0.05 V from that of the stack with no layer, for an unknown cause. So the zero of these shifts is unsure by about that much, and those from the blank were mostly more negative than the measured ones.", "threshold_shift_of_all_cells_V": {"mean": -0.876, "standard_error": 0.071, "cells": 128, "mean_from_the_stack_with_no_layer": -0.611}, "r2SCAN": {"vacuum_step_hafnia_less_silica_eV": -1.342, "slab_gap_eV": 3.456, "highest_filled_state_shares": {"O": 0.77, "Si": 0.02, "Hf": 0.01, "Pb": 0.19}, "lowest_empty_state_shares": {"O": 0.4, "Si": 0.01, "Hf": 0.16, "Pb": 0.42}, "threshold_shift_V": -0.276, "largest_force_left_eV_per_angstrom": 0.12, "dopants": {"Pb": {"effective_coordination_number": 3.34, "oxygen_bond_angstrom": 2.337, "share_of_its_oxygens_on_Si": 0.41, "share_of_its_oxygens_on_Hf": 0.68}}, "Si_O_Si_bridges": 43, "oxygens_on_one_Si": 9, "O_O_bonds": 0}, "structure_from_the_learned_potentials": {"cell_angstrom": [10.5, 10.5, 30.0], "elements": "O O O O Si O Si O O O O O Si O O Si Si Si O Si Si O O O Si O Si O O Si O O O Si O O O O O Si Si O O Si O O O O O Si Si O O O O O O Si Si O Si O O O Si Si O O Si O O Si O O Hf Hf O O O O O O O O O Hf Hf O Hf O Hf Hf Hf Hf O O Hf O Hf O O O O O O O O Hf Hf O Hf Hf Hf O O O Hf O O O O O O Hf O Hf O O O O O O Hf Hf O O O Hf O O O O Hf Hf Pb Pb O O O Pb Pb O O O Pb O Pb O Pb Pb", "tags": "1011000011011110101110010000111011011111000100010111010000001110010100101121121211222112121112222122121112122222112222212112111112122121111222121111111111111111", "positions_angstrom": [[3.689, 8.532, 10.165], [8.443, 6.073, 7.95], [1.029, 3.847, 16.362], [5.682, 10.473, 12.266], [9.724, 2.888, 8.431], [2.887, 0.908, 8.136], [4.263, 3.494, 7.103], [10.034, 6.24, 5.94], [1.063, 9.181, 10.05], [10.245, 0.26, 12.933], [4.219, 4.968, 6.437], [9.208, 6.461, 10.472], [3.428, 1.824, 9.385], [3.586, 5.898, 13.241], [4.836, 5.977, 10.604], [7.697, 0.242, 5.961], [2.339, 2.934, 11.9], [8.454, 5.959, 6.317], [1.24, 2.34, 12.945], [2.215, 5.846, 12.388], [0.682, 7.057, 14.738], [3.634, 6.554, 8.298], [2.22, 6.694, 6.134], [9.678, 2.188, 14.682], [1.938, 1.7, 7.049], [7.77, 4.581, 5.726], [6.352, 8.117, 6.22], [4.83, 7.526, 6.076], [9.184, 2.665, 12.154], [5.98, 0.598, 10.827], [6.885, 1.956, 11.039], [3.028, 2.708, 6.347], [8.931, 8.86, 9.168], [8.795, 5.349, 9.408], [8.655, 2.882, 7.244], [9.153, 1.978, 9.643], [7.351, 8.135, 11.421], [0.976, 6.357, 13.283], [2.268, 2.129, 10.482], [10.192, 1.875, 13.223], [7.491, 9.409, 8.604], [9.236, 10.458, 5.517], [0.541, 7.594, 8.035], [0.356, 9.284, 12.964], [6.641, 9.567, 5.488], [3.904, 3.24, 8.696], [10.012, 4.357, 9.066], [6.678, 10.064, 9.815], [6.643, 8.289, 7.803], [3.823, 6.89, 9.868], [8.278, 2.717, 10.8], [1.936, 9.171, 12.397], [7.672, 0.173, 7.595], [8.344, 6.469, 13.07], [0.144, 10.117, 7.802], [0.609, 8.67, 5.634], [5.844, 3.1, 6.932], [0.024, 8.908, 8.883], [0.727, 7.261, 6.434], [7.322, 1.73, 5.409], [8.69, 7.316, 11.768], [1.86, 4.482, 11.639], [9.924, 6.397, 15.532], [1.306, 0.767, 5.877], [0.179, 10.134, 6.172], [2.243, 8.581, 10.936], [0.671, 2.4, 7.85], [7.84, 4.24, 10.25], [3.73, 6.478, 6.701], [7.495, 7.1, 5.674], [4.628, 1.072, 10.093], [7.357, 3.101, 6.315], [7.479, 5.461, 20.953], [7.884, 3.244, 19.577], [7.419, 7.085, 24.163], [1.026, 3.696, 20.465], [5.177, 3.65, 18.79], [8.567, 1.835, 24.591], [2.724, 0.442, 19.633], [8.893, 3.587, 22.778], [4.508, 7.254, 18.969], [5.072, 8.826, 20.976], [3.316, 5.332, 24.589], [0.919, 3.582, 22.585], [0.88, 8.835, 24.544], [9.0, 8.813, 18.659], [4.013, 1.865, 18.89], [8.568, 8.833, 24.591], [8.706, 5.072, 19.32], [6.167, 3.587, 22.578], [6.466, 4.364, 17.145], [0.893, 10.426, 20.396], [0.92, 6.954, 20.326], [7.419, 3.585, 24.165], [3.322, 8.839, 24.588], [6.126, 8.837, 24.532], [4.758, 8.837, 23.058], [9.929, 8.355, 12.047], [10.01, 8.836, 23.069], [3.321, 1.836, 24.587], [5.179, 0.048, 18.672], [3.638, 3.585, 22.77], [9.856, 6.913, 18.692], [10.144, 5.331, 20.944], [8.634, 4.638, 17.187], [3.643, 7.086, 22.778], [2.653, 3.339, 19.332], [4.758, 1.837, 23.058], [7.422, 0.084, 24.164], [0.877, 1.837, 24.546], [10.01, 1.836, 23.07], [2.172, 3.584, 24.168], [3.917, 9.121, 19.478], [6.826, 5.849, 18.614], [8.891, 7.088, 22.773], [6.122, 5.336, 24.535], [2.172, 7.085, 24.169], [6.169, 7.084, 22.576], [0.921, 7.088, 22.584], [2.219, 5.425, 20.742], [3.642, 0.088, 22.771], [10.336, 10.263, 18.756], [1.861, 6.274, 18.466], [2.176, 0.085, 24.17], [0.185, 1.827, 20.857], [6.23, 6.978, 20.35], [5.163, 1.959, 20.834], [0.025, 4.163, 18.802], [4.876, 5.336, 20.826], [0.874, 5.34, 24.536], [6.255, 5.216, 15.381], [8.564, 5.338, 24.588], [4.755, 5.335, 23.06], [3.583, 5.295, 19.085], [6.126, 1.838, 24.532], [3.785, 1.783, 16.979], [2.138, 8.578, 20.218], [6.254, 3.75, 20.531], [7.525, 8.446, 19.941], [8.894, 0.085, 22.778], [0.92, 0.084, 22.589], [6.169, 0.085, 22.578], [0.466, 5.514, 17.149], [10.006, 5.339, 23.064], [5.358, 4.571, 12.312], [8.458, 4.816, 14.475], [10.193, 8.748, 20.895], [0.47, 8.651, 14.462], [1.841, 6.666, 15.8], [4.249, 6.689, 15.573], [3.031, 3.293, 15.553], [2.291, 6.867, 10.981], [3.82, 2.979, 12.491], [7.917, 9.67, 17.339], [9.531, 2.318, 16.953], [4.118, 5.032, 17.041], [6.936, 0.296, 20.404], [6.96, 2.455, 16.75], [6.267, 8.639, 13.143], [6.212, 0.392, 16.449]]}, "structure_after_r2SCAN": {"cell_angstrom": [10.5, 10.5, 30.0], "elements": "O O O O Si O Si O O O O O Si O O Si Si Si O Si Si O O O Si O Si O O Si O O O Si O O O O O Si Si O O Si O O O O O Si Si O O O O O O Si Si O Si O O O Si Si O O Si O O Si O O Hf Hf O O O O O O O O O Hf Hf O Hf O Hf Hf Hf Hf O O Hf O Hf O O O O O O O O Hf Hf O Hf Hf Hf O O O Hf O O O O O O Hf O Hf O O O O O O Hf Hf O O O Hf O O O O Hf Hf Pb Pb O O O Pb Pb O O O Pb O Pb O Pb Pb", "tags": "1011000011011110101110010000111011011111000100010111010000001110010100101121121211222112121112222122121112122222112222212112111112122121111222121111111111111111", "positions_angstrom": [[3.668, 8.534, 10.235], [8.443, 6.073, 7.95], [1.056, 3.742, 16.154], [5.7, 10.354, 12.23], [9.724, 2.888, 8.431], [2.887, 0.908, 8.136], [4.263, 3.494, 7.103], [10.034, 6.24, 5.94], [1.059, 9.196, 10.043], [10.19, 0.279, 12.902], [4.219, 4.968, 6.437], [9.26, 6.396, 10.513], [3.417, 1.823, 9.385], [3.455, 5.8, 13.206], [4.814, 6.062, 10.674], [7.697, 0.242, 5.961], [2.254, 2.907, 11.844], [8.454, 5.959, 6.317], [1.164, 2.35, 12.915], [2.11, 5.798, 12.327], [0.568, 7.012, 14.651], [3.634, 6.554, 8.298], [2.22, 6.694, 6.134], [9.533, 2.213, 14.603], [1.938, 1.7, 7.049], [7.77, 4.581, 5.726], [6.352, 8.117, 6.22], [4.83, 7.526, 6.076], [9.155, 2.712, 12.093], [5.962, 0.587, 10.842], [6.85, 1.957, 11.066], [3.028, 2.708, 6.347], [8.934, 8.856, 9.151], [8.792, 5.345, 9.404], [8.655, 2.882, 7.244], [9.119, 1.973, 9.62], [7.233, 7.969, 11.015], [0.853, 6.35, 13.17], [2.203, 2.1, 10.433], [10.111, 1.89, 13.172], [7.491, 9.409, 8.604], [9.236, 10.458, 5.517], [0.541, 7.594, 8.035], [0.22, 9.275, 12.924], [6.641, 9.567, 5.488], [3.904, 3.24, 8.696], [10.012, 4.357, 9.066], [6.667, 10.121, 9.773], [6.643, 8.289, 7.803], [3.783, 6.895, 9.868], [8.229, 2.72, 10.757], [1.827, 9.117, 12.41], [7.672, 0.173, 7.595], [8.086, 6.636, 13.016], [0.144, 10.117, 7.802], [0.609, 8.67, 5.634], [5.844, 3.1, 6.932], [0.024, 8.908, 8.883], [0.727, 7.261, 6.434], [7.322, 1.73, 5.409], [8.559, 7.344, 11.659], [1.782, 4.449, 11.54], [9.823, 6.294, 15.409], [1.306, 0.767, 5.877], [0.179, 10.134, 6.172], [2.188, 8.56, 10.955], [0.671, 2.4, 7.85], [7.798, 4.235, 10.191], [3.73, 6.478, 6.701], [7.495, 7.1, 5.674], [4.594, 1.081, 10.135], [7.357, 3.101, 6.315], [7.363, 5.203, 20.74], [7.78, 2.991, 19.363], [7.302, 6.82, 23.958], [0.886, 3.432, 20.246], [5.058, 3.385, 18.596], [8.449, 1.57, 24.386], [2.605, 0.17, 19.412], [8.776, 3.321, 22.573], [4.389, 6.98, 18.768], [4.937, 8.568, 20.762], [3.199, 5.066, 24.383], [0.802, 3.317, 22.38], [0.762, 8.569, 24.338], [8.911, 8.575, 18.522], [3.888, 1.595, 18.693], [8.451, 8.568, 24.386], [8.58, 4.836, 19.105], [6.05, 3.322, 22.373], [6.313, 4.107, 16.934], [0.796, 10.171, 20.195], [0.809, 6.697, 20.143], [7.302, 3.32, 23.959], [3.205, 8.574, 24.382], [6.009, 8.571, 24.327], [4.641, 8.572, 22.853], [9.755, 8.426, 11.971], [9.893, 8.57, 22.864], [3.204, 1.57, 24.382], [5.066, -0.219, 18.482], [3.521, 3.32, 22.565], [9.741, 6.664, 18.504], [10.022, 5.066, 20.734], [8.469, 4.39, 16.956], [3.525, 6.821, 22.573], [2.531, 3.068, 19.15], [4.641, 1.572, 22.852], [7.304, -0.181, 23.959], [0.76, 1.572, 24.341], [9.892, 1.571, 22.865], [2.054, 3.319, 23.963], [3.779, 8.839, 19.263], [6.685, 5.576, 18.416], [8.774, 6.823, 22.568], [6.004, 5.071, 24.33], [2.054, 6.82, 23.964], [6.051, 6.819, 22.371], [0.803, 6.823, 22.379], [2.095, 5.153, 20.556], [3.524, -0.177, 22.566], [10.267, 10.008, 18.548], [1.772, 6.044, 18.3], [2.059, -0.18, 23.964], [0.069, 1.567, 20.652], [6.101, 6.722, 20.152], [5.047, 1.696, 20.628], [-0.094, 3.93, 18.569], [4.758, 5.062, 20.631], [0.757, 5.074, 24.331], [6.095, 4.973, 15.16], [8.447, 5.073, 24.382], [4.638, 5.07, 22.855], [3.464, 5.013, 18.924], [6.008, 1.573, 24.326], [3.688, 1.516, 16.788], [2.033, 8.32, 20.078], [6.147, 3.486, 20.327], [7.412, 8.163, 19.78], [8.777, -0.18, 22.573], [0.803, -0.181, 22.384], [6.052, -0.181, 22.373], [0.401, 5.328, 16.963], [9.888, 5.073, 22.858], [5.284, 4.474, 12.345], [8.342, 4.81, 14.28], [10.062, 8.497, 20.674], [0.3, 8.602, 14.405], [1.743, 6.632, 15.691], [4.157, 6.547, 15.525], [2.997, 3.068, 15.358], [2.235, 6.845, 10.934], [3.733, 2.922, 12.441], [7.784, 9.474, 17.261], [9.291, 2.092, 16.846], [4.022, 4.794, 16.865], [6.797, 0.021, 20.166], [6.797, 2.189, 16.582], [5.738, 8.192, 12.498], [6.08, 0.102, 16.261]]}, "run_times": ["melt and quench of 2 cells with the learned potential PET-MAD, 64 runs (160 atoms): 1,930 to 5,071 s each on 4 vCPUs (AMD EPYC, Intel Xeon).", "r²SCAN relaxation, 128 runs (160 atoms): 90 to 915 s each on 16 vCPUs (AMD EPYC, Intel Xeon).", "HSE06 single point, 4 runs (160 atoms): 415 to 471 s each on 16 vCPUs (AMD EPYC)."]}